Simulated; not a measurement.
{"formula": "C8H12ClN3O3S", "space_group": "P2_1", "property": "band gap", "method": {"name": "HSE06, without phonons or spin–orbit coupling, but for the values that name the coupling", "program": "dft", "known_error": ""}, "notes": ["Coordinates of k are in the reciprocal axes of the conventional cell."], "values": {"band_gap_eV": 3.99, "gap_type": "indirect, but nearly direct", "valence_top_at": "zone-boundary point k = (0.5, 0, −0.5)", "conduction_bottom_at": "zone-boundary point k = (0.5, 0.5, 0)", "least_direct_gap_eV": 4.01, "least_direct_gap_at": "zone-boundary point k = (0.5, 0, −0.5)", "band_gap_with_spin_orbit_eV": 3.99}, "structure": {"cell": {"a": 5.541, "b": 11.852, "c": 8.276, "beta": 104.9}, "sites": [["C", "2a", 0.0057, 0, 0.1706], ["C", "2a", 0.0379, 0.7652, 0.1457], ["C", "2a", 0.0866, 0.5149, 0.4758], ["C", "2a", 0.1119, 0.314, 0.7681], ["C", "2a", 0.1787, 0.8365, 0.0675], ["C", "2a", 0.2659, 0.4827, 0.6425], ["C", "2a", 0.386, 0.3695, 0.441], ["C", "2a", 0.4766, 0.25, 0.4316], ["H", "2a", 0.0486, 0.6747, 0.134], ["H", "2a", 0.0931, 0.0447, 0.5114], ["H", "2a", 0.1717, 0.5793, 0.4137], ["H", "2a", 0.231, 0.265, 0.71], ["H", "2a", 0.2427, 0.0016, 0.0139], ["H", "2a", 0.2692, 0.1839, 0.2254], ["H", "2a", 0.3581, 0.5565, 0.7103], ["H", "2a", 0.322, 0.7489, 0.5119], ["H", "2a", 0.3693, 0.7152, 0.9816], ["H", "2a", 0.387, 0.1921, 0.5021], ["H", "2a", 0.4234, 0.8538, 0.9243], ["H", "2a", 0.4771, 0.426, 0.37], ["O", "2a", 0.0012, 0.1027, 0.1896], ["O", "2a", 0.4439, 0.4072, 0.6126], ["O", "2a", 0.4356, 0.2176, 0.2623], ["N", "2a", 0.1264, 0.4278, 0.7531], ["N", "2a", 0.1441, 0.9497, 0.0761], ["N", "2a", 0.338, 0.7996, 0.9871], ["S", "2a", 0.0516, 0.3856, 0.3575], ["Cl", "2a", 0.4758, 0.0536, 0.8685]], "relaxed_in": "r²SCAN+rVV10", "starting_structure": "a measured one from the Crystallography Open Database"}, "ground_state": {"method": "r²SCAN+rVV10", "program": "dft", "energy_above_hull_meV_per_atom": 204, "band_gap_eV": 3.08, "magnetic_order": "none"}, "notes_on_the_results": {"notes": ["Spin–orbit coupling doesn't change the gap in r²SCAN on this structure, and so is taken not to change HSE06's."]}, "run_times": {"this_property": ["HSE06 single point with band energies (56 atoms, 12 k-points, bands at 6 k-points): 77 s on 16 vCPUs (Intel Xeon).", "r²SCAN single point, 2 runs (56 atoms): 9 s (24 k-points) and 42 s (80 k-points) on 16 vCPUs (Intel Xeon).", "r²SCAN single point with band energies, 3 runs (56 atoms, 24 k-points): from 19 s (bands at 10 k-points) to 62 s (bands at 76 k-points) on 16 vCPUs (Intel Xeon), summing to 1.9 min.", "r²SCAN+SOC single point with band energies (56 atoms, 24 k-points, with a search for the band edges over many further k-points): 4.8 min on 16 vCPUs (Intel Xeon).", "Together these used 2.3 vCPU-hours.", "Of these, the runs added for a study of the band edges with spin–orbit coupling (methods run: r²SCAN, r²SCAN+SOC) used 2.0 vCPU-hours.", "A calculation may also rest on runs that weren't added for it."]}}